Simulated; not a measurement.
{"formula": "SiS2", "space_group": "P2_1/c", "property": "point defect", "of": {"defect": "Al on Si's site"}, "method": {"name": "r²SCAN+rVV10 supercell at one k-point, searched from several starting structures in PBEsol, corrected for its size, and set against HSE06's band edges", "program": "VASP 6.6.1, with our DFT code for the band edges and the permittivity, and pydefect 0.10.1 for the correction", "known_error": "Twenty-four acceptors' levels were 0.26 eV from measured ones on average, and mostly too deep, and localised holes were up to 0.8 eV too deep; formation energies were 0.5 eV off for Schottky and Frenkel pairs, nearly all in halides, and a like calculation of neutral oxygen vacancies was 0.8 eV off."}, "notes": ["Charges from +1 to −1 were calculated, in a supercell of 48 atoms whose images lie 10.8 Å apart. There, at one mean-value k-point, away from Γ, VASP relaxed seven defect structures with PBEsol, and then, with r²SCAN+rVV10, the best at each charge that the defect held. A relaxation stops, often at its first step in the second functional, once it is predicted to gain under 4 meV more in the first or 8 meV in the second, and that gain is counted. One that runs out of steps may have up to 50 meV left. The size correction (after Kumagai and Oba) uses a static permittivity of 4.1 to 6.7 by axis.", "The remaining notes are on the crystal's structure and ground state.", "The gap in r²SCAN+rVV10 is typically 20 to 30% too narrow, by our tests."], "caution": "Some of these results are doubtful; see the notes after them.", "structure": {"cell": {"a": 6.192, "b": 7.814, "c": 5.843, "beta": 103.78}, "sites": [["Si", "4e", 0.1223, 0.1352, 0.1171], ["S", "4e", 0.2286, 0.6065, 0.5115], ["S", "4e", 0.2521, 0.1412, 0.4903]], "relaxed_in": "r²SCAN+rVV10", "starting_structure": "a calculated one from the Materials Project"}, "values": {"host_band_gap_eV": 4.08, "stable_charges": [0, -1], "further_charges_may_be_stable": true, "transition_levels": [{"charges": "0/-1", "above_valence_band_eV": 1.16, "below_conduction_band_eV": 2.92, "kind": "hole localised at the defect"}], "formation_energy_with_fermi_level_at_valence_band_top_eV": {"0": 1.12, "-1": 2.28}, "formation_energy_with_fermi_level_in_mid_gap_eV": 0.24, "growth_for_these_energies": {"favours_the_defect": "most", "chemical_potentials_from_elements_at_0_K_eV": {"Al": -3.15, "Si": -2.26}, "in_equilibrium_with": ["elemental S", "solid Al₂S₃ from the Materials Project"]}, "unpaired_electrons": {"0": 1, "-1": 0}, "capture_of_a_carrier": {"charge_before": 0, "captures": "electron", "zero_phonon_line_eV": 2.92, "relaxation_energy_eV": 0.4, "mean_phonon_energy_meV": 53, "huang_rhys_factor": 7.7, "classical_barrier_to_nonradiative_capture_eV": 3.92, "emission_peak_if_radiative_eV": 2.52, "emission_width_at_300_K_eV": 0.39}}, "ground_state": {"method": "r²SCAN+rVV10", "program": "our DFT code", "energy_above_hull_meV_per_atom": 0, "magnetic_order": "none"}, "notes_on_the_results": {"notes": ["Aligned by the mean electrostatic potential, HSE06's valence-band top lies 0.45 eV below r²SCAN+rVV10's, and its conduction-band bottom 0.25 eV above r²SCAN+rVV10's, whose gap is 3.38 eV with the supercell's settings. Unless it is said below, a deep level stays put while those edges move, so its depth changes by that edge's shift.", "At the level (0/−1) the hole is localised on a single S (one with 1 Al and 1 Si neighbours). Its energy is taken from the orbital that it empties, in the distorted cell with that orbital filled, since r²SCAN would spread it out, and moves with the valence-band top from r²SCAN to HSE06. It isn't known whether the defect can turn positive, since no starting structure put a second hole into the first one's distortion.", "At a charge of −1, it has 4 S at 2.25 Å, where Si had 4 S at 2.14 Å. At a charge of 0 the defect has the localised hole. 67% of its orbital is on one S, with 6% on another S nearby. The first S's bond to Si, of 2.10 Å, lengthens by 0.08 Å, and its bond to Al, of 2.26 Å, lengthens by 0.08 Å. The S moves 0.20 Å relative to those neighbours.", "At a charge of 0 the defect can capture an electron from the conduction-band bottom, which frees 2.92 eV. The atoms then move, by 2.0 amu^½ Å in mass-weighted distance, and give 0.40 eV to phonons, so the emission peaks at 2.52 eV. Of that relaxation, 0.11 eV is the correction for the cell's size, mostly for the ions' polarisation beyond it. The motion and its forces are only those within the cell. By the forces that set off that motion, the phonons' mean energy is 53 meV, and so the Huang–Rhys factor is 7.7. That makes the band 0.34 eV wide at half its height in the cold, and 0.39 eV at 300 K. The two states' parabolas cross 3.9 eV up, which is the classical barrier to capture without light. Any error in HSE06's gap passes into these energies. Stiff modes rule the phonons' mean energy, so the Huang–Rhys factor is a lower bound. In our tests in GaN, this method's emission peaks were 0.15 to 0.9 eV too low.", "With the Fermi level less than 1.80 eV below the conduction-band bottom its energy is below zero, so it would form until it had pushed the Fermi level back.", "Only the nearest neighbours are listed, so longer bonds may be left out. HSE06 often makes so wide a gap too narrow, by a few tenths of an eV or, in the widest, by over 2 eV, so levels may lie further from one edge or both than is given, and one just inside the true gap may be missed. The edges' error also passes into the formation energies of charged states, and of those with a shallow or localised carrier."]}, "run_times": {"this_property": ["Our DFT code, r²SCAN single point, 2 runs (12 atoms): 7 s (36 k-points) and 8 s (150 k-points) on 4 vCPUs.", "Our DFT code, r²SCAN single point with band energies, 3 runs (12 atoms): from 8 s (36 k-points, bands at 20 k-points) to 20 s (36 k-points, bands at 109 k-points) on 4 vCPUs (Intel Xeon), summing to 38 s.", "Our DFT code, HSE06 single point with band energies (12 atoms, 20 k-points, bands at 5 k-points): 48 s on 16 vCPUs (AMD EPYC).", "Our DFT code, r²SCAN DFPT Γ-point phonons, permittivity and Born charges with their ground state (12 atoms, 36 k-points, further k-points of its own for the field's response): 50 s on 4 vCPUs (Intel Xeon 6975P-C).", "pydefect, finite-size charge corrections, 15 runs: 2 to 4 s each on 4 vCPUs, summing to 38 s.", "Its runs, timed or not, include those on the perfect crystal, and any on an element, but not those behind its hull of competing phases."]}}